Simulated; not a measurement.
{"series": "Conductors on both sides of 2 atomic planes of Ru(0001)", "what_changes": "the conductor, and with it the match of the lattices", "about": "These values are gathered from the members' own records, and the series may have further members that aren't given here. A pair of members is compared in the methods that have both. The methods disagree on it if two put it in opposite orders, each by more than any stated margin, and it's otherwise too close to tell if one is within that margin. Signs are counted likewise. A percentage is null where the mean size is within the margin. Agreement between methods doesn't show that they're right.", "quantities": [{"quantity": "the specific resistance at 300 K, in fΩ m²", "methods_and_checks": ["Landauer transmission at zero bias between perfect leads, by plane-wave DFT, with every method on one structure. The value is 1/G − (1/G₁ + 1/G₂)/2, where G₁ and G₂ are the ballistic conductances of the two leads alone. This method missed its lab check. On sharp joins of 27 pairs of elemental metals, the main method differed from the resistances measured in cold, mostly sputtered multilayers by a factor of 1.8 on average, with 16 too high, and several off by over threefold. A magnet counted by a quarter of the sum of its two spins' resistances. Without the 4 pairs that mix most in those samples the mean factor was 1.6. Where two pairs' measurements differ by over 75%, it ordered them rightly 83% of the time. Through a layer of h-BN it was many orders of magnitude under the one measurement, whose transferred sheet may not have been in clean contact. We found no usable measurement for a conducting liner, a residue or a compound's join."], "members": [{"member": "Cu(111)", "note": "13:12:13 cells of Cu:Ru:Cu, with their closest rows 16° apart and strains of up to 1.8%. Other forms, in r²SCAN: 0.523 (0.03 J/m² higher).", "r²SCAN": 0.474, "PBEsol": 0.491, "LAK": 0.463}, {"member": "Ir(111)", "note": "4:4:4 cells of Ir:Ru:Ir, with their closest rows 0° apart and strains of up to 0.4%. Other forms, in r²SCAN: 0.283 (0.02 J/m² higher).", "r²SCAN": 0.298, "PBEsol": 0.291, "LAK": 0.305, "PBEsol+SOC": 0.348}, {"member": "Mo(110)", "note": "14:15:14 cells of Mo:Ru:Mo, with their closest rows 11° apart and strains of up to 1.8%. The Ru is partly rebuilt, with its atoms 0.7 Å from its crystal's sites on average, and up to 0.9 Å.", "r²SCAN": 1.12, "PBEsol": 1.08, "LAK": 1.19}, {"member": "Rh(111)", "note": "4:4:4 cells of Rh:Ru:Rh, with their closest rows 0° apart and strains of up to 0.4%. Other forms, in r²SCAN: 0.321 (0.01 J/m² higher).", "r²SCAN": 0.335, "PBEsol": 0.344, "LAK": 0.327}], "agreement": {"margin": 0.02, "all methods": {"on_each_member's_sign": {"agree": 4, "disagree": 0}, "on_each_pair's_order": {"agree": 6, "disagree": 0}}, "PBEsol against r²SCAN": {"on_each_member's_sign": {"agree": 4, "disagree": 0}, "on_each_pair's_order": {"agree": 6, "disagree": 0}, "mean_difference": -0.00525, "mean_absolute_difference_as_percent_of_the_mean_size": 3.3, "mean_absolute_difference_in_changes_between_members_as_percent_of_their_mean_size": 7.2}, "LAK against r²SCAN": {"on_each_member's_sign": {"agree": 4, "disagree": 0}, "on_each_pair's_order": {"agree": 6, "disagree": 0}, "mean_difference": 0.0145, "mean_absolute_difference_as_percent_of_the_mean_size": 4.3, "mean_absolute_difference_in_changes_between_members_as_percent_of_their_mean_size": 9.9}}}, {"quantity": "the work of adhesion (the least, where several interfaces were parted), in J/m²", "methods_and_checks": ["Plane-wave DFT, at 0 K, with the other methods as single points. Works of adhesion missed our lab check, on 12 similar pairs, nearly all with Cu. Clean cells at 0 K differed from the measurements, most of which were made hot, by 99% of their size on average (10 too high)."], "members": [{"member": "Cu(111)", "note": "13:12:13 cells of Cu:Ru:Cu, with their closest rows 16° apart and strains of up to 1.8%.", "r²SCAN": 3.32, "PBEsol": 3.57, "RPBE": 2.56}, {"member": "Ir(111)", "note": "4:4:4 cells of Ir:Ru:Ir, with their closest rows 0° apart and strains of up to 0.4%.", "r²SCAN": 5.53, "PBEsol": 5.88, "RPBE": 4.64}, {"member": "Mo(110)", "note": "14:15:14 cells of Mo:Ru:Mo, with their closest rows 11° apart and strains of up to 1.8%. The Ru is partly rebuilt, with its atoms 0.7 Å from its crystal's sites on average, and up to 0.9 Å.", "r²SCAN": 5.41, "PBEsol": 5.69, "RPBE": 4.63}, {"member": "Rh(111)", "note": "4:4:4 cells of Rh:Ru:Rh, with their closest rows 0° apart and strains of up to 0.4%.", "r²SCAN": 5.13, "PBEsol": 5.54, "RPBE": 4.29}], "agreement": {"margin": 0.05, "all methods": {"on_each_member's_sign": {"agree": 4, "disagree": 0}, "on_each_pair's_order": {"agree": 5, "disagree": 0, "too_close_to_tell": 1}}, "PBEsol against r²SCAN": {"on_each_member's_sign": {"agree": 4, "disagree": 0}, "on_each_pair's_order": {"agree": 6, "disagree": 0}, "mean_difference": 0.323, "mean_absolute_difference_as_percent_of_the_mean_size": 6.7, "mean_absolute_difference_in_changes_between_members_as_percent_of_their_mean_size": 8.0}, "RPBE against r²SCAN": {"on_each_member's_sign": {"agree": 4, "disagree": 0}, "on_each_pair's_order": {"agree": 5, "disagree": 0, "too_close_to_tell": 1}, "mean_difference": -0.818, "mean_absolute_difference_as_percent_of_the_mean_size": 16.9, "mean_absolute_difference_in_changes_between_members_as_percent_of_their_mean_size": 6.5}}}]}